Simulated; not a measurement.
{"material": "amorphous Nb₀.₇Hf₀.₃O₂.₀₁N₀.₂₂ on GaN", "family": "amorphous insulators on GaN and silicon carbide", "design": {"channel": "GaN", "host": "Nb", "guest": "Hf", "share": 0.3, "nitrogen": 0.1}, "what": "one periodic stack of amorphous Nb₀.₇Hf₀.₃O₂.₀₁N₀.₂₂ and GaN(0001), with two interfaces", "formula": "Ga120Hf10Nb23H18N129O73", "method": "Quenched from the melt with the learned potential PET-MAD, and partly relaxed in r²SCAN with the channel's inner planes held. The barriers use this stack's line-up, HSE06 edges for the channel, and dielectric-dependent PBE0 edges for the vibrating glass. The channel is two mirrored halves, whose backs are capped with hydrogen and face each other across a gap.", "check_against_measurements": {"summary": "Barriers for holes were compared with 18 photoemission values from three groups, mostly of simple oxides on GaN. A change of insulator within one group's values was 0.63 eV off, against 1.03 eV for predicting no change, but among the metal oxides alone it was hardly better than predicting no change. Barriers for electrons failed the same check (1.6 eV off, no better than no change), and oxynitrides, the interface's own dipole and the other properties are unchecked.", "properties": {"barrier for holes": {"bar": "missed, with an error in a change of 0.63 eV, where 0.5 was allowed and predicting no change gives 1.03", "least_change_taken_as_resolved": "0.65 eV"}}, "failed": {"barrier for electrons": "an error in a change of 1.63 eV, against a bar of 0.50 and 1.60 for predicting no change"}}, "known_limit": "Against 12 measured cases on GaN and SiC, ten of this method's conduction edges were within about 0.8 eV, as often high as low. MgO's was about 3 eV too low, and that of an oxide of Al and Ti 1.5 eV too high. So a change in the barrier for electrons between insulators was no better than predicting none.", "caveats": ["By our own rule, a cell is partly crystallised if its cations' strongest Bragg peak is over half a perfect crystal's. Glassy ones have 0.15 to 0.4 of it, and some lie between.", "The hybrid's gaps of these glasses can miss those of real films by about 2 eV either way. Silica's is 9.9 eV against a measured 8.9 (Afanas'ev and Stesmans, 2000), and MgO's barriers on GaN are 2.3 eV for holes and 0.1 for electrons, against a measured 1.2 and 2.8 (Supardan and colleagues, 2019)."], "quench_ps": 13.8, "partly_crystallised": false, "strongest_bragg_peak_of_the_cations": 0.261, "barriers_ev": {"electrons": 0.614, "holes": 0.672}, "r2scan_gap_at_one_k_point_ev": 1.729, "largest_force_left_ev_angstrom": 0.853, "structure_from_learned_potential": {"lattice_angstrom": [[9.567, 5.524, 0.0], [-9.567, 5.524, 0.0], [0.0, 0.0, 51.754]], "sites_fractional": [["Ga", 0.9977, 0.501, 0.5441], ["Ga", 0.1617, 0.8331, 0.5438], ["Ga", 0.9974, 0.0022, 0.5404], ["Ga", 0.1622, 0.3347, 0.543], ["Ga", 0.3297, 0.6688, 0.5428], ["Ga", 0.3272, 0.1664, 0.5428], ["Ga", 0.4952, 0.5021, 0.5427], ["Ga", 0.6646, 0.8344, 0.5392], ["Ga", 0.4984, 0.998, 0.5433], ["Ga", 0.6643, 0.3344, 0.5355], ["Ga", 0.8311, 0.6689, 0.5416], ["Ga", 0.8314, 0.1668, 0.54], ["N", 0.1607, 0.6669, 0.5303], ["N", 0.3321, 0.0006, 0.5311], ["N", 0.1649, 0.1701, 0.5292], ["N", 0.3288, 0.5022, 0.5299], ["N", 0.4969, 0.834, 0.5291], ["N", 0.4957, 0.3327, 0.53], ["N", 0.6631, 0.6653, 0.5297], ["N", 0.8323, 0.0022, 0.5283], ["N", 0.6619, 0.1653, 0.5294], ["N", 0.832, 0.5005, 0.5293], ["N", 0.9982, 0.8346, 0.5293], ["N", 0.9969, 0.3357, 0.5298], ["Ga", 0.1659, 0.6668, 0.4926], ["Ga", 0.3329, 0.9997, 0.4928], ["Ga", 0.1666, 0.1677, 0.4919], ["Ga", 0.3322, 0.5006, 0.4924], ["Ga", 0.4986, 0.833, 0.4918], ["Ga", 0.4974, 0.3331, 0.4915], ["Ga", 0.6661, 0.6659, 0.4919], ["Ga", 0.8339, 0.0003, 0.491], ["Ga", 0.6655, 0.1645, 0.4911], ["Ga", 0.8357, 0.5017, 0.4914], ["Ga", 0.0007, 0.8337, 0.4919], ["Ga", 0.0008, 0.3346, 0.4922], ["N", 0.0, 0.5, 0.4796], ["N", 0.1667, 0.8333, 0.4796], ["N", 0.0, 0.0, 0.4796], ["N", 0.1667, 0.3333, 0.4796], ["N", 0.3333, 0.6667, 0.4796], ["N", 0.3333, 0.1667, 0.4796], ["N", 0.5, 0.5, 0.4796], ["N", 0.6667, 0.8333, 0.4796], ["N", 0.5, 0.0, 0.4796], ["N", 0.6667, 0.3333, 0.4796], ["N", 0.8333, 0.6667, 0.4796], ["N", 0.8333, 0.1667, 0.4796], ["Ga", 0.0, 0.5, 0.4418], ["Ga", 0.1667, 0.8333, 0.4418], ["Ga", 0.0, 0.0, 0.4418], ["Ga", 0.1667, 0.3333, 0.4418], ["Ga", 0.3333, 0.6667, 0.4418], ["Ga", 0.3333, 0.1667, 0.4418], ["Ga", 0.5, 0.5, 0.4418], ["Ga", 0.6667, 0.8333, 0.4418], ["Ga", 0.5, 0.0, 0.4418], ["Ga", 0.6667, 0.3333, 0.4418], ["Ga", 0.8333, 0.6667, 0.4418], ["Ga", 0.8333, 0.1667, 0.4418], ["N", 0.1667, 0.6667, 0.4294], ["N", 0.3333, 1.0, 0.4294], ["N", 0.1667, 0.1667, 0.4294], ["N", 0.3333, 0.5, 0.4294], ["N", 0.5, 0.8333, 0.4294], ["N", 0.5, 0.3333, 0.4294], ["N", 0.6667, 0.6667, 0.4294], ["N", 0.8333, 1.0, 0.4294], ["N", 0.6667, 0.1667, 0.4294], ["N", 0.8333, 0.5, 0.4294], ["N", 0.0, 0.8333, 0.4294], ["N", 1.0, 0.3333, 0.4294], ["Ga", 0.1667, 0.6667, 0.3916], ["Ga", 0.3333, 1.0, 0.3916], ["Ga", 0.1667, 0.1667, 0.3916], ["Ga", 0.3333, 0.5, 0.3916], ["Ga", 0.5, 0.8333, 0.3916], ["Ga", 0.5, 0.3333, 0.3916], ["Ga", 0.6667, 0.6667, 0.3916], ["Ga", 0.8333, 1.0, 0.3916], ["Ga", 0.6667, 0.1667, 0.3916], ["Ga", 0.8333, 0.5, 0.3916], ["Ga", 0.0, 0.8333, 0.3916], ["Ga", 1.0, 0.3333, 0.3916], ["N", 0.0, 0.5, 0.3792], ["N", 0.1667, 0.8333, 0.3792], ["N", 0.0, 0.0, 0.3792], ["N", 0.1667, 0.3333, 0.3792], ["N", 0.3333, 0.6667, 0.3792], ["N", 0.3333, 0.1667, 0.3792], ["N", 0.5, 0.5, 0.3792], ["N", 0.6667, 0.8333, 0.3792], ["N", 0.5, 0.0, 0.3792], ["N", 0.6667, 0.3333, 0.3792], ["N", 0.8333, 0.6667, 0.3792], ["N", 0.8333, 0.1667, 0.3792], ["Ga", 0.0, 0.5, 0.3414], ["Ga", 0.1667, 0.8333, 0.3414], ["Ga", 0.0, 0.0, 0.3414], ["Ga", 0.1667, 0.3333, 0.3414], ["Ga", 0.3333, 0.6667, 0.3414], ["Ga", 0.3333, 0.1667, 0.3414], ["Ga", 0.5, 0.5, 0.3414], ["Ga", 0.6667, 0.8333, 0.3414], ["Ga", 0.5, 0.0, 0.3414], ["Ga", 0.6667, 0.3333, 0.3414], ["Ga", 0.8333, 0.6667, 0.3414], ["Ga", 0.8333, 0.1667, 0.3414], ["N", 0.1667, 0.6667, 0.329], ["N", 0.3333, 1.0, 0.329], ["N", 0.1667, 0.1667, 0.329], ["N", 0.3333, 0.5, 0.329], ["N", 0.5, 0.8333, 0.329], ["N", 0.5, 0.3333, 0.329], ["N", 0.6667, 0.6667, 0.329], ["N", 0.8333, 1.0, 0.329], ["N", 0.6667, 0.1667, 0.329], ["N", 0.8333, 0.5, 0.329], ["N", 0.0, 0.8333, 0.329], ["N", 1.0, 0.3333, 0.329], ["H", 0.3333, 1.0, 0.3093], ["H", 0.1667, 0.1667, 0.3093], ["H", 0.3333, 0.5, 0.3093], ["H", 0.5, 0.8333, 0.3093], ["H", 0.6667, 0.6667, 0.3093], ["H", 0.6667, 0.1667, 0.3093], ["H", 0.8333, 0.5, 0.3093], ["H", 0.0, 0.8333, 0.3093], ["H", 1.0, 0.3333, 0.3093], ["Ga", 0.9974, 0.4992, 0.0024], ["Ga", 0.169, 0.8393, 0.0029], ["Ga", 0.0002, 0.0022, 0.0003], ["Ga", 0.164, 0.3303, 0.9998], ["Ga", 0.3376, 0.6671, 0.0026], ["Ga", 0.3327, 0.1688, 0.0012], ["Ga", 0.5031, 0.5034, 0.9987], ["Ga", 0.6681, 0.8352, 0.9996], ["Ga", 0.5019, 0.0055, 0.9999], ["Ga", 0.6655, 0.3367, 0.9987], ["Ga", 0.8353, 0.672, 0.9987], ["Ga", 0.8349, 0.1694, 0.9988], ["N", 0.1687, 0.668, 0.013], ["N", 0.3366, 0.003, 0.0134], ["N", 0.1658, 0.1663, 0.013], ["N", 0.3332, 0.4974, 0.0119], ["N", 0.5015, 0.8375, 0.0123], ["N", 0.5011, 0.3377, 0.0123], ["N", 0.6671, 0.6696, 0.0125], ["N", 0.8326, 0.0023, 0.0124], ["N", 0.6698, 0.1726, 0.0118], ["N", 0.8316, 0.5025, 0.0119], ["N", 0.0007, 0.8356, 0.0128], ["N", 0.9991, 0.3338, 0.0127], ["Ga", 0.167, 0.6667, 0.0508], ["Ga", 0.3346, 0.0009, 0.0507], ["Ga", 0.1664, 0.1662, 0.0503], ["Ga", 0.3336, 0.4986, 0.05], ["Ga", 0.5013, 0.8348, 0.0502], ["Ga", 0.5008, 0.3345, 0.0499], ["Ga", 0.6667, 0.667, 0.0498], ["Ga", 0.8331, 0.0004, 0.0499], ["Ga", 0.6678, 0.1682, 0.0496], ["Ga", 0.832, 0.5003, 0.0499], ["Ga", 0.9991, 0.8334, 0.0503], ["Ga", 0.9996, 0.3324, 0.0502], ["N", 0.0, 0.5, 0.0625], ["N", 0.1667, 0.8333, 0.0625], ["N", 0.0, 0.0, 0.0625], ["N", 0.1667, 0.3333, 0.0625], ["N", 0.3333, 0.6667, 0.0625], ["N", 0.3333, 0.1667, 0.0625], ["N", 0.5, 0.5, 0.0625], ["N", 0.6667, 0.8333, 0.0625], ["N", 0.5, 0.0, 0.0625], ["N", 0.6667, 0.3333, 0.0625], ["N", 0.8333, 0.6667, 0.0625], ["N", 0.8333, 0.1667, 0.0625], ["Ga", 0.0, 0.5, 0.1004], ["Ga", 0.1667, 0.8333, 0.1004], ["Ga", 0.0, 0.0, 0.1004], ["Ga", 0.1667, 0.3333, 0.1004], ["Ga", 0.3333, 0.6667, 0.1004], ["Ga", 0.3333, 0.1667, 0.1004], ["Ga", 0.5, 0.5, 0.1004], ["Ga", 0.6667, 0.8333, 0.1004], ["Ga", 0.5, 0.0, 0.1004], ["Ga", 0.6667, 0.3333, 0.1004], ["Ga", 0.8333, 0.6667, 0.1004], ["Ga", 0.8333, 0.1667, 0.1004], ["N", 0.1667, 0.6667, 0.1127], ["N", 0.3333, 1.0, 0.1127], ["N", 0.1667, 0.1667, 0.1127], ["N", 0.3333, 0.5, 0.1127], ["N", 0.5, 0.8333, 0.1127], ["N", 0.5, 0.3333, 0.1127], ["N", 0.6667, 0.6667, 0.1127], ["N", 0.8333, 1.0, 0.1127], ["N", 0.6667, 0.1667, 0.1127], ["N", 0.8333, 0.5, 0.1127], ["N", 0.0, 0.8333, 0.1127], ["N", 1.0, 0.3333, 0.1127], ["Ga", 0.1667, 0.6667, 0.1505], ["Ga", 0.3333, 1.0, 0.1505], ["Ga", 0.1667, 0.1667, 0.1505], ["Ga", 0.3333, 0.5, 0.1505], ["Ga", 0.5, 0.8333, 0.1505], ["Ga", 0.5, 0.3333, 0.1505], ["Ga", 0.6667, 0.6667, 0.1505], ["Ga", 0.8333, 1.0, 0.1505], ["Ga", 0.6667, 0.1667, 0.1505], ["Ga", 0.8333, 0.5, 0.1505], ["Ga", 0.0, 0.8333, 0.1505], ["Ga", 1.0, 0.3333, 0.1505], ["N", 0.0, 0.5, 0.1629], ["N", 0.1667, 0.8333, 0.1629], ["N", 0.0, 0.0, 0.1629], ["N", 0.1667, 0.3333, 0.1629], ["N", 0.3333, 0.6667, 0.1629], ["N", 0.3333, 0.1667, 0.1629], ["N", 0.5, 0.5, 0.1629], ["N", 0.6667, 0.8333, 0.1629], ["N", 0.5, 0.0, 0.1629], ["N", 0.6667, 0.3333, 0.1629], ["N", 0.8333, 0.6667, 0.1629], ["N", 0.8333, 0.1667, 0.1629], ["Ga", 0.0, 0.5, 0.2007], ["Ga", 0.1667, 0.8333, 0.2007], ["Ga", 0.0, 0.0, 0.2007], ["Ga", 0.1667, 0.3333, 0.2007], ["Ga", 0.3333, 0.6667, 0.2007], ["Ga", 0.3333, 0.1667, 0.2007], ["Ga", 0.5, 0.5, 0.2007], ["Ga", 0.6667, 0.8333, 0.2007], ["Ga", 0.5, 0.0, 0.2007], ["Ga", 0.6667, 0.3333, 0.2007], ["Ga", 0.8333, 0.6667, 0.2007], ["Ga", 0.8333, 0.1667, 0.2007], ["N", 0.1667, 0.6667, 0.2131], ["N", 0.3333, 1.0, 0.2131], ["N", 0.1667, 0.1667, 0.2131], ["N", 0.3333, 0.5, 0.2131], ["N", 0.5, 0.8333, 0.2131], ["N", 0.5, 0.3333, 0.2131], ["N", 0.6667, 0.6667, 0.2131], ["N", 0.8333, 1.0, 0.2131], ["N", 0.6667, 0.1667, 0.2131], ["N", 0.8333, 0.5, 0.2131], ["N", 0.0, 0.8333, 0.2131], ["N", 1.0, 0.3333, 0.2131], ["H", 0.3333, 1.0, 0.2328], ["H", 0.1667, 0.1667, 0.2328], ["H", 0.3333, 0.5, 0.2328], ["H", 0.5, 0.8333, 0.2328], ["H", 0.6667, 0.6667, 0.2328], ["H", 0.6667, 0.1667, 0.2328], ["H", 0.8333, 0.5, 0.2328], ["H", 0.0, 0.8333, 0.2328], ["H", 1.0, 0.3333, 0.2328], ["N", 0.3219, 0.4942, 0.9151], ["O", 0.4167, 0.4234, 0.8191], ["O", 0.3283, 0.2162, 0.6763], ["O", 0.6227, 0.3343, 0.7607], ["O", 0.9776, 0.9941, 0.9649], ["Nb", 0.5646, 0.8132, 0.653], ["O", 0.0254, 0.3381, 0.9181], ["O", 0.5766, 0.5493, 0.7801], ["O", 0.3043, 0.4889, 0.6247], ["O", 0.6253, 0.14, 0.9171], ["Nb", 0.1386, 0.0052, 0.5975], ["O", 0.4799, 0.32, 0.6221], ["Nb", 0.5521, 0.3997, 0.8446], ["O", 0.6633, 0.7268, 0.6673], ["O", 0.3193, 0.0185, 0.9192], ["O", 0.8287, 0.5634, 0.9111], ["N", 0.8393, 0.0095, 0.9246], ["O", 0.8723, 0.438, 0.7195], ["Nb", 0.6425, 0.1516, 0.8795], ["O", 0.0472, 0.2464, 0.6772], ["N", 0.2993, 0.5297, 0.7725], ["O", 0.6688, 0.6859, 0.9237], ["O", 0.4682, 0.7391, 0.8237], ["O", 0.2982, 0.6457, 0.8737], ["N", 0.9762, 0.4878, 0.5811], ["Nb", 0.3595, 0.163, 0.642], ["O", 0.1019, 0.8396, 0.8786], ["Nb", 0.6586, 0.1628, 0.6801], ["O", 0.9963, 0.8588, 0.9193], ["O", 0.5254, 0.0358, 0.9644], ["Hf", 0.6851, 0.5253, 0.9414], ["O", 0.1037, 0.512, 0.6755], ["Hf", 0.0119, 0.1592, 0.6441], ["O", 0.0055, 0.0037, 0.576], ["N", 0.8105, 0.5917, 0.6317], ["O", 0.0337, 0.3631, 0.6291], ["O", 0.8102, 0.1988, 0.8713], ["O", 0.6041, 0.76, 0.8725], ["Hf", 0.9947, 0.3544, 0.7012], ["O", 0.1263, 0.2935, 0.9656], ["O", 0.4645, 0.4415, 0.8731], ["O", 0.9269, 0.9598, 0.6567], ["O", 0.1495, 0.3298, 0.5785], ["O", 0.3316, 0.6608, 0.9651], ["Hf", 0.3301, 0.8396, 0.6004], ["O", 0.2772, 0.1574, 0.8786], ["O", 0.3635, 0.4891, 0.6738], ["O", 0.3309, 0.7053, 0.577], ["O", 0.6467, 0.346, 0.9623], ["O", 0.6201, 0.974, 0.672], ["Nb", 0.1656, 0.4741, 0.8923], ["O", 0.5192, 0.9726, 0.8649], ["O", 0.8444, 0.6578, 0.576], ["Nb", 0.8543, 0.8521, 0.9405], ["Nb", 0.5002, 0.3556, 0.7844], ["Nb", 0.0017, 0.188, 0.9389], ["O", 0.5353, 0.2811, 0.8129], ["O", 0.5184, 0.5278, 0.9631], ["Nb", 0.173, 0.6719, 0.9534], ["O", 0.165, 0.6713, 0.6231], ["O", 0.0184, 0.5224, 0.9664], ["O", 0.0169, 0.5282, 0.8775], ["Hf", 0.9734, 0.6657, 0.601], ["O", 0.3411, 0.158, 0.9667], ["N", 0.1839, 0.1617, 0.6256], ["N", 0.1605, 0.8457, 0.5811], ["O", 0.5152, 0.9011, 0.6222], ["O", 0.5893, 0.435, 0.6664], ["O", 0.5185, 0.1492, 0.6541], ["O", 0.6545, 0.8383, 0.9637], ["O", 0.2954, 0.1649, 0.5782], ["Nb", 0.4376, 0.4045, 0.6895], ["O", 0.6853, 0.8694, 0.5741], ["Nb", 0.2049, 0.5532, 0.6447], ["O", 0.8356, 0.1607, 0.9629], ["O", 0.7045, 0.5527, 0.8395], ["Nb", 0.6864, 0.4059, 0.6395], ["Hf", 0.4436, 0.588, 0.8004], ["O", 0.7786, 0.3367, 0.664], ["Nb", 0.0007, 0.6604, 0.8951], ["N", 0.697, 0.8317, 0.623], ["Hf", 0.4859, 0.6598, 0.9375], ["Nb", 0.2499, 0.3821, 0.7514], ["Nb", 0.342, 0.3403, 0.8994], ["Hf", 0.3137, 0.3567, 0.5991], ["O", 0.2962, 0.9943, 0.623], ["O", 0.8375, 0.1096, 0.6213], ["O", 0.4826, 0.3352, 0.9208], ["Nb", 0.6799, 0.9807, 0.5989], ["O", 0.3159, 0.2683, 0.7707], ["O", 0.8047, 0.1824, 0.7008], ["O", 0.9915, 0.8489, 0.6187], ["O", 0.6014, 0.2844, 0.8653], ["O", 0.5051, 0.8322, 0.923], ["O", 0.5164, 0.994, 0.5794], ["Hf", 0.4777, 0.1689, 0.9433], ["Nb", 0.4734, 0.7812, 0.8598], ["O", 0.1452, 0.6698, 0.9178], ["O", 0.1818, 0.3462, 0.8749], ["Nb", 0.8132, 0.7861, 0.6412], ["O", 0.3721, 0.7156, 0.6578], ["N", 0.8266, 0.6859, 0.9628], ["Nb", 0.1759, 0.0094, 0.901], ["O", 0.6268, 0.4889, 0.7136], ["O", 0.1831, 0.8273, 0.9669], ["O", 0.149, 0.1596, 0.9188], ["O", 0.7478, 0.3162, 0.6126], ["O", 0.4671, 0.476, 0.5769], ["Hf", 0.6611, 0.0007, 0.9399], ["O", 0.083, 0.3409, 0.7336], ["Nb", 0.9097, 0.322, 0.6002], ["O", 0.5735, 0.2085, 0.7075], ["O", 0.3716, 0.4211, 0.724], ["O", 0.81, 0.1613, 0.5759], ["Nb", 0.6884, 0.3785, 0.7262]]}, "structure_after_r2scan": {"lattice_angstrom": [[9.567, 5.524, 0.0], [-9.567, 5.524, 0.0], [0.0, 0.0, 51.754]], "sites_fractional": [["Ga", 0.0031, 0.5012, 0.5441], ["Ga", 0.1681, 0.834, 0.544], ["Ga", 0.0032, 0.0021, 0.541], ["Ga", 0.1685, 0.3349, 0.5436], ["Ga", 0.3352, 0.669, 0.5431], ["Ga", 0.3328, 0.1668, 0.5425], ["Ga", 0.5007, 0.5029, 0.5429], ["Ga", 0.6695, 0.835, 0.5397], ["Ga", 0.5045, 0.9988, 0.5436], ["Ga", 0.6683, 0.335, 0.5358], ["Ga", 0.8372, 0.6695, 0.5419], ["Ga", 0.8368, 0.1675, 0.5402], ["N", 0.1664, 0.6675, 0.5305], ["N", 0.338, 0.0013, 0.531], ["N", 0.1695, 0.1702, 0.5294], ["N", 0.3338, 0.5023, 0.5302], ["N", 0.5024, 0.8348, 0.5292], ["N", 0.5001, 0.3337, 0.5299], ["N", 0.669, 0.6666, 0.53], ["N", 0.8379, 0.0027, 0.5286], ["N", 0.6674, 0.1664, 0.5296], ["N", 0.8366, 0.5007, 0.5295], ["N", 0.0039, 0.8354, 0.5294], ["N", 0.0028, 0.3358, 0.5301], ["Ga", 0.1668, 0.6671, 0.4928], ["Ga", 0.3336, 0.9996, 0.4929], ["Ga", 0.1669, 0.1678, 0.4921], ["Ga", 0.3326, 0.5005, 0.4926], ["Ga", 0.4993, 0.833, 0.4919], ["Ga", 0.4979, 0.3332, 0.4916], ["Ga", 0.6668, 0.6661, 0.4921], ["Ga", 0.8346, 0.0003, 0.4913], ["Ga", 0.6659, 0.1645, 0.4913], ["Ga", 0.8361, 0.5019, 0.4915], ["Ga", 0.0014, 0.834, 0.4921], ["Ga", 0.0017, 0.3348, 0.4923], ["N", 0.0, 0.5, 0.4796], ["N", 0.1667, 0.8333, 0.4796], ["N", 0.0, 0.0, 0.4796], ["N", 0.1667, 0.3333, 0.4796], ["N", 0.3333, 0.6667, 0.4796], ["N", 0.3333, 0.1667, 0.4796], ["N", 0.5, 0.5, 0.4796], ["N", 0.6667, 0.8333, 0.4796], ["N", 0.5, 0.0, 0.4796], ["N", 0.6667, 0.3333, 0.4796], ["N", 0.8333, 0.6667, 0.4796], ["N", 0.8333, 0.1667, 0.4796], ["Ga", 0.0, 0.5, 0.4418], ["Ga", 0.1667, 0.8333, 0.4418], ["Ga", 0.0, 0.0, 0.4418], ["Ga", 0.1667, 0.3333, 0.4418], ["Ga", 0.3333, 0.6667, 0.4418], ["Ga", 0.3333, 0.1667, 0.4418], ["Ga", 0.5, 0.5, 0.4418], ["Ga", 0.6667, 0.8333, 0.4418], ["Ga", 0.5, 0.0, 0.4418], ["Ga", 0.6667, 0.3333, 0.4418], ["Ga", 0.8333, 0.6667, 0.4418], ["Ga", 0.8333, 0.1667, 0.4418], ["N", 0.1667, 0.6667, 0.4294], ["N", 0.3333, 1.0, 0.4294], ["N", 0.1667, 0.1667, 0.4294], ["N", 0.3333, 0.5, 0.4294], ["N", 0.5, 0.8333, 0.4294], ["N", 0.5, 0.3333, 0.4294], ["N", 0.6667, 0.6667, 0.4294], ["N", 0.8333, 1.0, 0.4294], ["N", 0.6667, 0.1667, 0.4294], ["N", 0.8333, 0.5, 0.4294], ["N", 0.0, 0.8333, 0.4294], ["N", 1.0, 0.3333, 0.4294], ["Ga", 0.1667, 0.6667, 0.3916], ["Ga", 0.3333, 1.0, 0.3916], ["Ga", 0.1667, 0.1667, 0.3916], ["Ga", 0.3333, 0.5, 0.3916], ["Ga", 0.5, 0.8333, 0.3916], ["Ga", 0.5, 0.3333, 0.3916], ["Ga", 0.6667, 0.6667, 0.3916], ["Ga", 0.8333, 1.0, 0.3916], ["Ga", 0.6667, 0.1667, 0.3916], ["Ga", 0.8333, 0.5, 0.3916], ["Ga", 0.0, 0.8333, 0.3916], ["Ga", 1.0, 0.3333, 0.3916], ["N", 0.0, 0.5, 0.3792], ["N", 0.1667, 0.8333, 0.3792], ["N", 0.0, 0.0, 0.3792], ["N", 0.1667, 0.3333, 0.3792], ["N", 0.3333, 0.6667, 0.3792], ["N", 0.3333, 0.1667, 0.3792], ["N", 0.5, 0.5, 0.3792], ["N", 0.6667, 0.8333, 0.3792], ["N", 0.5, 0.0, 0.3792], ["N", 0.6667, 0.3333, 0.3792], ["N", 0.8333, 0.6667, 0.3792], ["N", 0.8333, 0.1667, 0.3792], ["Ga", 0.0, 0.5, 0.3414], ["Ga", 0.1667, 0.8333, 0.3414], ["Ga", 0.0, 0.0, 0.3414], ["Ga", 0.1667, 0.3333, 0.3414], ["Ga", 0.3333, 0.6667, 0.3414], ["Ga", 0.3333, 0.1667, 0.3414], ["Ga", 0.5, 0.5, 0.3414], ["Ga", 0.6667, 0.8333, 0.3414], ["Ga", 0.5, 0.0, 0.3414], ["Ga", 0.6667, 0.3333, 0.3414], ["Ga", 0.8333, 0.6667, 0.3414], ["Ga", 0.8333, 0.1667, 0.3414], ["N", 0.1667, 0.6667, 0.329], ["N", 0.3333, 1.0, 0.329], ["N", 0.1667, 0.1667, 0.329], ["N", 0.3333, 0.5, 0.329], ["N", 0.5, 0.8333, 0.329], ["N", 0.5, 0.3333, 0.329], ["N", 0.6667, 0.6667, 0.329], ["N", 0.8333, 1.0, 0.329], ["N", 0.6667, 0.1667, 0.329], ["N", 0.8333, 0.5, 0.329], ["N", 0.0, 0.8333, 0.329], ["N", 1.0, 0.3333, 0.329], ["H", 0.3333, 1.0, 0.3093], ["H", 0.1667, 0.1667, 0.3093], ["H", 0.3333, 0.5, 0.3093], ["H", 0.5, 0.8333, 0.3093], ["H", 0.6667, 0.6667, 0.3093], ["H", 0.6667, 0.1667, 0.3093], ["H", 0.8333, 0.5, 0.3093], ["H", 0.0, 0.8333, 0.3093], ["H", 1.0, 0.3333, 0.3093], ["Ga", 0.9954, 0.4967, 0.0019], ["Ga", 0.1662, 0.8342, 0.0011], ["Ga", 0.9977, 0.9991, 0.9999], ["Ga", 0.1612, 0.3271, 0.9997], ["Ga", 0.3325, 0.6637, 0.0008], ["Ga", 0.3298, 0.1648, 0.0012], ["Ga", 0.4998, 0.5001, 0.999], ["Ga", 0.6652, 0.8316, 0.9999], ["Ga", 0.4991, 0.0014, 0.0001], ["Ga", 0.6622, 0.3321, 0.9988], ["Ga", 0.8323, 0.6686, 0.999], ["Ga", 0.8326, 0.1659, 0.9988], ["N", 0.1662, 0.665, 0.0127], ["N", 0.3329, 0.998, 0.013], ["N", 0.1632, 0.1634, 0.0129], ["N", 0.3302, 0.4957, 0.0115], ["N", 0.4976, 0.8327, 0.0118], ["N", 0.4983, 0.3341, 0.0123], ["N", 0.6643, 0.6664, 0.0126], ["N", 0.8305, 0.9991, 0.0123], ["N", 0.6672, 0.1687, 0.0118], ["N", 0.829, 0.4988, 0.0119], ["N", 0.9998, 0.8335, 0.0123], ["N", 0.9969, 0.3311, 0.0126], ["Ga", 0.1669, 0.6668, 0.0504], ["Ga", 0.3335, 0.9997, 0.0504], ["Ga", 0.1659, 0.1659, 0.0502], ["Ga", 0.3331, 0.4988, 0.0497], ["Ga", 0.5001, 0.8336, 0.0499], ["Ga", 0.5003, 0.334, 0.0498], ["Ga", 0.6664, 0.6666, 0.0499], ["Ga", 0.8329, 0.0, 0.0498], ["Ga", 0.6674, 0.1676, 0.0496], ["Ga", 0.8318, 0.4998, 0.0498], ["Ga", 0.9996, 0.8334, 0.05], ["Ga", 0.9993, 0.3323, 0.0501], ["N", 0.0, 0.5, 0.0625], ["N", 0.1667, 0.8333, 0.0625], ["N", 0.0, 0.0, 0.0625], ["N", 0.1667, 0.3333, 0.0625], ["N", 0.3333, 0.6667, 0.0625], ["N", 0.3333, 0.1667, 0.0625], ["N", 0.5, 0.5, 0.0625], ["N", 0.6667, 0.8333, 0.0625], ["N", 0.5, 0.0, 0.0625], ["N", 0.6667, 0.3333, 0.0625], ["N", 0.8333, 0.6667, 0.0625], ["N", 0.8333, 0.1667, 0.0625], ["Ga", 0.0, 0.5, 0.1004], ["Ga", 0.1667, 0.8333, 0.1004], ["Ga", 0.0, 0.0, 0.1004], ["Ga", 0.1667, 0.3333, 0.1004], ["Ga", 0.3333, 0.6667, 0.1004], ["Ga", 0.3333, 0.1667, 0.1004], ["Ga", 0.5, 0.5, 0.1004], ["Ga", 0.6667, 0.8333, 0.1004], ["Ga", 0.5, 0.0, 0.1004], ["Ga", 0.6667, 0.3333, 0.1004], ["Ga", 0.8333, 0.6667, 0.1004], ["Ga", 0.8333, 0.1667, 0.1004], ["N", 0.1667, 0.6667, 0.1127], ["N", 0.3333, 1.0, 0.1127], ["N", 0.1667, 0.1667, 0.1127], ["N", 0.3333, 0.5, 0.1127], ["N", 0.5, 0.8333, 0.1127], ["N", 0.5, 0.3333, 0.1127], ["N", 0.6667, 0.6667, 0.1127], ["N", 0.8333, 1.0, 0.1127], ["N", 0.6667, 0.1667, 0.1127], ["N", 0.8333, 0.5, 0.1127], ["N", 0.0, 0.8333, 0.1127], ["N", 1.0, 0.3333, 0.1127], ["Ga", 0.1667, 0.6667, 0.1505], ["Ga", 0.3333, 1.0, 0.1505], ["Ga", 0.1667, 0.1667, 0.1505], ["Ga", 0.3333, 0.5, 0.1505], ["Ga", 0.5, 0.8333, 0.1505], ["Ga", 0.5, 0.3333, 0.1505], ["Ga", 0.6667, 0.6667, 0.1505], ["Ga", 0.8333, 1.0, 0.1505], ["Ga", 0.6667, 0.1667, 0.1505], ["Ga", 0.8333, 0.5, 0.1505], ["Ga", 0.0, 0.8333, 0.1505], ["Ga", 1.0, 0.3333, 0.1505], ["N", 0.0, 0.5, 0.1629], ["N", 0.1667, 0.8333, 0.1629], ["N", 0.0, 0.0, 0.1629], ["N", 0.1667, 0.3333, 0.1629], ["N", 0.3333, 0.6667, 0.1629], ["N", 0.3333, 0.1667, 0.1629], ["N", 0.5, 0.5, 0.1629], ["N", 0.6667, 0.8333, 0.1629], ["N", 0.5, 0.0, 0.1629], ["N", 0.6667, 0.3333, 0.1629], ["N", 0.8333, 0.6667, 0.1629], ["N", 0.8333, 0.1667, 0.1629], ["Ga", 0.0, 0.5, 0.2007], ["Ga", 0.1667, 0.8333, 0.2007], ["Ga", 0.0, 0.0, 0.2007], ["Ga", 0.1667, 0.3333, 0.2007], ["Ga", 0.3333, 0.6667, 0.2007], ["Ga", 0.3333, 0.1667, 0.2007], ["Ga", 0.5, 0.5, 0.2007], ["Ga", 0.6667, 0.8333, 0.2007], ["Ga", 0.5, 0.0, 0.2007], ["Ga", 0.6667, 0.3333, 0.2007], ["Ga", 0.8333, 0.6667, 0.2007], ["Ga", 0.8333, 0.1667, 0.2007], ["N", 0.1667, 0.6667, 0.2131], ["N", 0.3333, 1.0, 0.2131], ["N", 0.1667, 0.1667, 0.2131], ["N", 0.3333, 0.5, 0.2131], ["N", 0.5, 0.8333, 0.2131], ["N", 0.5, 0.3333, 0.2131], ["N", 0.6667, 0.6667, 0.2131], ["N", 0.8333, 1.0, 0.2131], ["N", 0.6667, 0.1667, 0.2131], ["N", 0.8333, 0.5, 0.2131], ["N", 0.0, 0.8333, 0.2131], ["N", 1.0, 0.3333, 0.2131], ["H", 0.3333, 1.0, 0.2328], ["H", 0.1667, 0.1667, 0.2328], ["H", 0.3333, 0.5, 0.2328], ["H", 0.5, 0.8333, 0.2328], ["H", 0.6667, 0.6667, 0.2328], ["H", 0.6667, 0.1667, 0.2328], ["H", 0.8333, 0.5, 0.2328], ["H", 0.0, 0.8333, 0.2328], ["H", 1.0, 0.3333, 0.2328], ["N", 0.3176, 0.4801, 0.9143], ["O", 0.5031, 0.4755, 0.8225], ["O", 0.3601, 0.2208, 0.6766], ["O", 0.6874, 0.3671, 0.7626], ["O", 0.9723, 0.9889, 0.9645], ["Nb", 0.5891, 0.818, 0.6536], ["O", 0.0223, 0.3262, 0.9179], ["O", 0.6455, 0.5919, 0.7817], ["O", 0.3132, 0.4672, 0.6284], ["O", 0.6176, 0.1271, 0.9171], ["Nb", 0.1568, 0.0057, 0.598], ["O", 0.4972, 0.3196, 0.6215], ["Nb", 0.6155, 0.4392, 0.8527], ["O", 0.6936, 0.7417, 0.6687], ["O", 0.3092, 0.9991, 0.9194], ["O", 0.8252, 0.5366, 0.9143], ["N", 0.8323, 0.0015, 0.9244], ["O", 0.9221, 0.4249, 0.7219], ["Nb", 0.6337, 0.1322, 0.8802], ["O", 0.112, 0.2655, 0.6758], ["N", 0.3497, 0.5222, 0.7724], ["O", 0.6644, 0.6738, 0.9239], ["O", 0.4756, 0.7455, 0.8227], ["O", 0.29, 0.6291, 0.8722], ["N", 0.9921, 0.4886, 0.5811], ["Nb", 0.3842, 0.1652, 0.6425], ["O", 0.0908, 0.8115, 0.8793], ["Nb", 0.6957, 0.1738, 0.6792], ["O", 0.9851, 0.8584, 0.9184], ["O", 0.5183, 0.0259, 0.9644], ["Hf", 0.6828, 0.5166, 0.9427], ["O", 0.136, 0.5176, 0.6776], ["Hf", 0.0387, 0.1667, 0.6442], ["O", 0.0235, 0.0039, 0.5765], ["N", 0.8323, 0.6013, 0.6318], ["O", 0.0444, 0.3674, 0.63], ["O", 0.7967, 0.1652, 0.8721], ["O", 0.593, 0.7378, 0.8712], ["Hf", 0.0525, 0.3542, 0.7027], ["O", 0.1228, 0.2878, 0.9655], ["O", 0.4754, 0.4248, 0.8732], ["O", 0.9529, 0.971, 0.6567], ["O", 0.1651, 0.3304, 0.5793], ["O", 0.3206, 0.6511, 0.9634], ["Hf", 0.3483, 0.8404, 0.6008], ["O", 0.2609, 0.1338, 0.8784], ["O", 0.4034, 0.5023, 0.6866], ["O", 0.3448, 0.7031, 0.5775], ["O", 0.6367, 0.3341, 0.9626], ["O", 0.6336, 0.977, 0.6728], ["Nb", 0.1533, 0.4593, 0.8918], ["O", 0.506, 0.9563, 0.8658], ["O", 0.8632, 0.6619, 0.5761], ["Nb", 0.8449, 0.8438, 0.9403], ["Nb", 0.5839, 0.4039, 0.789], ["Nb", 0.9969, 0.177, 0.9395], ["O", 0.6559, 0.37, 0.8181], ["O", 0.5115, 0.519, 0.9633], ["Nb", 0.1575, 0.6561, 0.9501], ["O", 0.1873, 0.6725, 0.6242], ["O", 0.011, 0.5099, 0.9659], ["O", 0.999, 0.4931, 0.8751], ["Hf", 0.9893, 0.6678, 0.6012], ["O", 0.3317, 0.1468, 0.9668], ["N", 0.2042, 0.1597, 0.6257], ["N", 0.1779, 0.8457, 0.5813], ["O", 0.5337, 0.9022, 0.6229], ["O", 0.6073, 0.4508, 0.6649], ["O", 0.5504, 0.1613, 0.6544], ["O", 0.6497, 0.83, 0.9639], ["O", 0.3125, 0.1681, 0.5782], ["Nb", 0.4768, 0.4019, 0.6935], ["O", 0.6976, 0.8708, 0.5745], ["Nb", 0.2178, 0.5466, 0.645], ["O", 0.8306, 0.1515, 0.963], ["O", 0.7924, 0.5776, 0.8631], ["Nb", 0.7052, 0.4149, 0.6398], ["Hf", 0.4942, 0.6134, 0.8006], ["O", 0.7991, 0.3575, 0.6648], ["Nb", 0.9552, 0.6191, 0.8882], ["N", 0.7209, 0.8376, 0.6233], ["Hf", 0.4771, 0.6463, 0.9371], ["Nb", 0.3017, 0.3627, 0.7555], ["Nb", 0.3221, 0.3166, 0.9005], ["Hf", 0.3306, 0.3543, 0.5993], ["O", 0.3191, 0.9963, 0.6231], ["O", 0.8544, 0.114, 0.6217], ["O", 0.4669, 0.3156, 0.9205], ["Nb", 0.6966, 0.9831, 0.5995], ["O", 0.3931, 0.2879, 0.78], ["O", 0.862, 0.1959, 0.6925], ["O", 0.0149, 0.8529, 0.6196], ["O", 0.6079, 0.2803, 0.8665], ["O", 0.5043, 0.821, 0.922], ["O", 0.528, 0.9946, 0.5795], ["Hf", 0.4658, 0.1549, 0.9433], ["Nb", 0.4642, 0.7668, 0.8596], ["O", 0.1183, 0.6369, 0.9151], ["O", 0.174, 0.3305, 0.8749], ["Nb", 0.8377, 0.7935, 0.642], ["O", 0.3997, 0.699, 0.6566], ["N", 0.8223, 0.6781, 0.9632], ["Nb", 0.1646, 0.9827, 0.9002], ["O", 0.6857, 0.4907, 0.7116], ["O", 0.1699, 0.811, 0.9652], ["O", 0.1504, 0.1557, 0.9188], ["O", 0.7638, 0.3204, 0.6131], ["O", 0.4821, 0.4807, 0.5773], ["Hf", 0.6538, 0.9893, 0.9405], ["O", 0.1441, 0.3265, 0.7339], ["Nb", 0.9227, 0.3238, 0.6004], ["O", 0.6268, 0.2069, 0.7104], ["O", 0.4319, 0.3818, 0.7305], ["O", 0.8238, 0.1636, 0.5762], ["Nb", 0.7417, 0.3832, 0.7276]]}, "definitions": "The barrier for holes is the channel's valence edge less the insulator's, and that for electrons is the insulator's conduction edge less the channel's. By our own rule, the glass's valence edge passes over one filled level for every 20 anions, which in oxides usually puts it 0.2 to 0.7 eV under the highest, and with nitrogen can put it further. Its conduction edge passes over up to as many empty levels that are spread over fewer than ten atoms.", "run_times": ["r²SCAN and HSE06 on the channel's crystal (4 atoms): 11 s on 16 vCPUs (Intel Xeon).", "melt, quench and vibrations of the glass with PET-MAD, 6 runs (97 atoms): 1,223 to 1,701 s each on 4 vCPUs (AMD EPYC).", "r²SCAN relaxation of the glass in the DFT code, 6 runs (97 atoms): 277 to 909 s each on 16 vCPUs (Intel Xeon).", "levels of the glass in the DFT code, once with HSE06 and twice with dielectric-dependent PBE0, 6 runs (97 atoms): 410 to 1,026 s each on 16 vCPUs (AMD EPYC, Intel Xeon).", "melt and quench of the insulator on the channel with PET-MAD, 10 runs (283 atoms): 596 to 1,910 s each on 16 vCPUs (AMD EPYC, Intel Xeon).", "r²SCAN relaxation of the stack in the DFT code, 10 runs (373 atoms): 448 to 1,454 s each on 16 vCPUs (Intel Xeon)."]}